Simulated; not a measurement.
{"step": "(CH3)3CNH2* → CH3C(CH2)(CH3)NH2* + H*", "covered_by": "NH*, 8 in the cell, or 7.9 a nm²", "face": "Ru(0001)", "about": "Part of a network of reactions for the thermal atomic layer deposition of Ru on itself. The slab was cut from the crystal at rev-vdW-DF2's lattice (a = 2.711, c = 4.276 Å), and is 6.4 Å thick, with its lowest 50% of atoms held. In rev-vdW-DF2's tests of this slab with Cl, CO and an adatom, a finer k-mesh than the energies' moved an energy of adsorption by up to 0.01 eV (0.5%), a wider cell (where the site was the same) by 0.01 eV (0.6%), and more held layers by 0.07 eV (3.3%), where the percentages are of those energies' mean size.", "method": "Plane-wave PAW DFT in our DFT code. rev-vdW-DF2 made the structures and vibrations, from starts that learned potentials proposed, and r²SCAN+rVV10, optB88-vdW and RPBE are single points on those structures. optB88-vdW is close kin to rev-vdW-DF2, so their agreement shows little. RPBE has no dispersion, so it binds large fragments too weakly, to the slab and to each other. A star marks what is adsorbed. Energies are electronic, with no zero-point energy unless they say so. PET-MAD ran with D3 dispersion. The slab is Ru64, with its lowest 32 atoms held, in a cell of 1.02 nm² by 25 Å, with a dipole correction. Its k-mesh is 2×2 shifted for structures and 3×3 shifted for energies, which are extrapolated from a Gaussian smearing of 0.2 eV. Each energy had a search for lower electronic states. rev-vdW-DF2's also tested for a magnet, and the other methods have spin only where it found one. In a bond or a structure the slab's atoms are marked (s) and the layer's (l), and z is from the slab's highest atom under the layer alone. Atoms count as bonded within 1.22 times the sum of their covalent radii plus 0.1 Å, and hollows of different stacking aren't told apart. Wavenumbers are with the slab held still, so by the reduced mass the stretch of a bond to one of its atoms is too low, by up to about half where that atom is much the lighter. The layer is held still too, so the stretch of a heavy atom's bond to one of its light atoms can be several times too low. The layer's copies are spectators, and whatever the equation names is added to them. Every structure has that same count, which stay whole on the slab but are arranged anew, and its energy is taken against the layer alone, as its own search arranged it, which needn't be the lowest way. What is added can squeeze the spectators into the rest of a small cell, which can cost more than on a wide face at this coverage. Only a metal atom that is added, bare or in a complex, may bond to spectators, and not if one of its ligands is their like. Any other bond to one counts as another species, and so as another step. Whether such a layer would form, or last at a process's temperature, isn't tested here. Each reactant and product is at its lowest found, in a cell of its own with the whole layer.", "the_layer_alone_in_rev-vdW-DF2": {"copies_by_their_bonds": {"N to 3 Ru": 8}}, "search": "The learned potential PET-MAD began 18 scans and 40 guesses with the bonds half made, tried tops in 112 further arrangements of the spectators, and refined the lowest. DFT tried 3 of its lowest paths, and a lower one may exist. Moves between sites, of the spectators too, are taken to be faster than the step.", "known_errors": ["Against 15 barriers of small molecules on Ru, Rh, Ir and NiAl, derived from measurements (three are those of functionals that match molecular beams, one of them RPBE), the mean absolute error was 0.41 eV (46% of the mean size) in rev-vdW-DF2, 0.50 (55%) in r²SCAN+rVV10, 0.35 (39%) in optB88-vdW and 0.16 (18%) in RPBE. On average rev-vdW-DF2 put the 7 from the gas 0.56 eV (77%) too low, the 5 splittings on the surface 0.29 eV (31%) too low and the 3 recombinations 0.28 eV (22%) too high. In rev-vdW-DF2, 29 differences between them of over 0.2 eV (0.87 on average) were 58% off, and 86% had the right sign. So rev-vdW-DF2 missed our pass mark (0.2 eV and 25%, with differences under 50% off and 85% right in sign). RPBE met it. Trends between faces are barely tested. No measured case had a halogen, a precursor or a large ligand, or was on Mo or a silicide.", "That check is of clean faces. Among spectators only two values were checked, water's binding among O on Ru and CO's barrier to burning among O on Rh (with 0.44 of a layer, against the measured 0.5), and the mean absolute error was 0.18 eV (20% of the mean size) in rev-vdW-DF2, 0.33 (37%) in r²SCAN+rVV10, 0.18 (21%) in optB88-vdW and 0.27 (30%) in RPBE. These are too few for a pass.", "A lower arrangement may exist. A fragment that is no step's reactant has seldom had such a start.", "Of 161 random states and tops on covered faces, a search twice as long from another seed found one lower by over 0.1 eV for 29 (18%), by 1.12 eV at most, and only a higher one for 25. It found one for 1 of the 2 that had none.", "In 14 random cases with no spin in the narrower cells, VASP's r²SCAN+rVV10 gave the saddles' heights over their two ends within 0.008 eV of this program's on average (1.0% of their mean size), and 0.04 eV at worst."], "outcome": "The top is a saddle that was converged on DFT's forces, with a negative curvature along its mode. DFT relaxations from its two sides gave the structures before and after it. Those could stop at 0.05 eV/Å, so either may be a shelf and no true minimum.", "top_above_the_reactants_eV": {"covered": {"rev-vdW-DF2": 0.79, "r²SCAN+rVV10": 0.79, "optB88-vdW": 0.94, "RPBE": 1.19, "range": "0.40 eV, 43% of their mean size (0.15 eV without RPBE)"}, "clean": {"rev-vdW-DF2": 0.57, "r²SCAN+rVV10": 0.56, "optB88-vdW": 0.69, "RPBE": 0.85}}, "top_above_the_free_molecule_eV": {"covered": {"rev-vdW-DF2": 0.02, "r²SCAN+rVV10": -0.32, "optB88-vdW": 0.09, "RPBE": 1.93, "range": "2.25 eV, 381% of their mean size (0.41 eV without RPBE)", "signs": "differ"}, "clean": {"rev-vdW-DF2": -0.86, "r²SCAN+rVV10": -1.09, "optB88-vdW": -0.79, "RPBE": 0.54}}, "rise_of_the_top_from_the_clean_face_eV": {"rev-vdW-DF2": 0.88, "r²SCAN+rVV10": 0.77, "optB88-vdW": 0.88, "RPBE": 1.39, "range": "0.62 eV, 63% of their mean size (0.11 eV without RPBE)", "signs": "agree"}, "rates": {"about": "By transition-state theory, at kT/h over the highest in free energy of the top and the two sides, with no tunnelling, diffusion or count of equivalent paths. Where two fragments meet, a constant is per site, and is to be multiplied by both coverages. The adsorbate's atoms vibrate harmonically on a rigid slab, with imaginary modes and those under 50 cm⁻¹ raised to that, which understates the entropy of what is loosely bound. They leave out the layer's own vibrations and the entropy of its arrangements. The products apart have no energy here, so no rise to them is counted.", "°C": [200, 300, 400], "forward": {"rev-vdW-DF2_zero_point_change_to_the_top_eV": -0.16, "rev-vdW-DF2_prefactor_over_the_top_at_300_°C_per_s": "1.7e+12", "log10_rate_constant_per_s": {"rev-vdW-DF2": [5.5, 6.7, 7.6], "r²SCAN+rVV10": [5.5, 6.7, 7.6], "optB88-vdW": [3.9, 5.4, 6.5], "RPBE": [1.2, 3.2, 4.6], "range": [4.3, 3.5, 3.0], "range_without_RPBE": [1.6, 1.3, 1.1]}}, "from_the_gas": {"about": "Of an ideal gas that is trapped at every collision, and then either leaves or takes this step, on 15 sites a nm². It assumes a free way to where the path begins, which may be a ready hole in the layer, so the real chance may be orders of magnitude lower.", "collisions_per_site_and_s_at_10_Pa": [9400.0, 8600.0, 7900.0], "log10_chance_per_collision_if_the_way_in_is_free": {"rev-vdW-DF2": [-4.8, -4.9, -4.8], "r²SCAN+rVV10": [-1.2, -1.9, -2.3], "optB88-vdW": [-5.6, -5.5, -5.4], "RPBE": [-25.2, -21.7, -19.2], "range": [24.0, 19.8, 16.9], "range_without_RPBE": [4.4, 3.6, 3.1]}}}, "in_rev-vdW-DF2": {"apart": {"(CH3)3CNH2*": "N to 1 Ru"}, "along_the_path": {"before": {"eV_against_the_top_on_the_structures_mesh": -0.69, "parting_C6–H7_Å": 1.1, "bonded": "N to 1 Ru"}, "top": {"eV_against_the_top_on_the_structures_mesh": 0.0, "parting_C6–H7_Å": 1.55, "bonded": "C to 1 Ru; H to 2 Ru; N to 1 Ru"}, "after": {"eV_against_the_top_on_the_structures_mesh": -0.34, "parting_C6–H7_Å": 2.26, "bonded": "C to 1 Ru; H to 3 Ru; N to 1 Ru"}}, "at_the_top": {"bonds_to_the_slab_Å": {"C6–Ru(s)": [2.31], "H7–Ru(s)": [1.74, 1.97], "N14–Ru(s)": [2.21]}, "own_bonds_Å": {"C1–C5": 1.53, "C5–C6": 1.54, "C5–C10": 1.54, "C5–N14": 1.51}, "bader_charge_e": -0.12, "bader_charges_e": {"C1": 0.01, "C5": 0.33, "C6": -0.17, "C10": 0.02, "N14": -0.97}, "work_function_eV": {"the_layer_alone": 3.14, "with_it": 2.74}, "wavenumbers_cm-1": "859i 71 111 125 154 208 234 254 316 352 371 409 459 522 548 574 738 763 887 906 925 977 1004 1019 1066 1101 1165 1200 1290 1333 1352 1384 1428 1434 1441 1453 1545 1550 2917 2929 2950 2981 2995 3000 3002 3037 3324 3392", "to_the_nearest_spectators_Å": ["H3–H(l) 1.92", "H15–N(l) 2.25", "H8–H(l) 2.35"], "structure_Å": "C1 0.00 0.00 3.65; H2 0.88 0.02 4.31; H3 0.18 -0.75 2.87; H4 -0.88 -0.29 4.24; C5 -0.22 1.37 2.99; C6 -1.55 1.42 2.22; H7 -1.23 0.35 1.16; H8 -2.30 0.77 2.71; H9 -1.96 2.44 2.22; C10 -0.21 2.45 4.08; H11 -0.35 3.45 3.63; H12 0.73 2.45 4.64; H13 -1.04 2.30 4.79; N14 0.95 1.60 2.08; H15 1.28 2.57 2.16; H16 1.74 1.00 2.35; Ru(s) -1.71 1.48 -0.08; Ru(s) -0.33 -0.87 -0.11; Ru(s) 0.92 1.45 -0.13; H(l) -0.40 -2.48 2.23; N(l) 0.99 4.57 1.18; H(l) -4.45 -0.03 2.24"}}, "notes": ["In RPBE the reactant lies above the free molecule at this structure, so barriers and rates from that state mean little there."], "doubts": ["The barrier to getting through the layer from the gas has no estimate here, and may be what limits this step."], "run_times": ["a search for a fragment's layers with the learned potential PET-MAD (104 atoms): 1,012 s on 16 vCPUs (AMD EPYC).", "anneals by molecular dynamics, and relaxations with a learned potential, and not DFT (80 atoms): 94 s on one shared H100.", "relaxations with a learned potential, and not DFT (80 atoms): 1 s on one shared H100.", "rev-vdW-DF2 relaxation of a slab in our DFT code, 4 runs (80 atoms): 38 to 83 s each on 16 vCPUs (AMD EPYC, Intel Xeon).", "rev-vdW-DF2 single point on a slab in our DFT code, with a search for lower electronic states, 4 runs (80 to 96 atoms): 22 to 355 s each on 16 vCPUs (AMD EPYC).", "a search for a fragment's poses with the learned potential PET-MAD (80 atoms): 494 s on 16 vCPUs (AMD EPYC).", "a search for a step's saddles with the learned potential PET-MAD, 2 runs (80 to 96 atoms): 447 to 1,329 s each on 16 vCPUs (AMD EPYC).", "a search for a fragment's poses among spectators with the learned potential PET-MAD (96 atoms): 282 s on 16 vCPUs (AMD EPYC).", "rev-vdW-DF2 search for a saddle and its ends in our DFT code, with the learned potential PET-MAD choosing the steps (96 atoms): 923 s on 16 vCPUs (AMD EPYC).", "r²SCAN+rVV10 single point on a slab in our DFT code, with a search for lower electronic states, 2 runs (80 to 96 atoms): 111 to 514 s each on 16 vCPUs (AMD EPYC, Intel Xeon).", "optB88-vdW single point on a slab in our DFT code, with a search for lower electronic states, 2 runs (80 to 96 atoms): 38 to 56 s each on 16 vCPUs (AMD EPYC).", "RPBE single point on a slab in our DFT code, with a search for lower electronic states, 2 runs (80 to 96 atoms): 38 to 67 s each on 16 vCPUs (AMD EPYC).", "rev-vdW-DF2 force constants of an adsorbate by finite differences in our DFT code, 3 runs (96 atoms): 854 to 2,101 s each on 16 vCPUs (AMD EPYC, Intel Xeon)."]}